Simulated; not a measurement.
{"formula": "MnPd5Sb", "space_group": "P4/mmm", "property": "Bader charges", "method": {"name": "r²SCAN, with Bader's analysis of the density", "program": "our DFT code", "known_error": "In our tests on over 100 crystals, our DFT code's and VASP's mean charges of an element differed by 0.01 e in the median, and by about 0.3 e at most, in perchlorates, where our DFT code's match a calculation with all the electrons."}, "notes": ["A Bader charge is not an oxidation state: in a salt it's usually smaller, and in an alloy it also counts how the atoms share the space.", "Our own script averages the atoms' charges, and gives any maximum of the density on a bond between two like atoms of a non-metal or metalloid to those atoms.", "Electrons between the atoms, as in an electride, count as an atom's unless the density has a maximum there.", "The values leave out spin–orbit coupling.", "The remaining notes are on the crystal's structure and ground state.", "r²SCAN can give a metal moments that are too large, or that the real one lacks, and can choose the wrong order."], "structure": {"cell": {"a": 3.999, "c": 7.294}, "sites": [["Mn", "1a", 0, 0, 0], ["Pd", "1c", 0.5, 0.5, 0], ["Pd", "4i", 0, 0.5, 0.2625], ["Sb", "1d", 0.5, 0.5, 0.5]], "relaxed_in": "r²SCAN", "starting_structure": "a calculated one from the Open Quantum Materials Database"}, "values": {"mean_charges_e": {"Mn": 0.97, "Pd": -0.32, "Sb": 0.65}, "mean_basin_volumes_Å3": {"Mn": 11.2, "Pd": 17.4, "Sb": 18.2}}, "ground_state": {"method": "r²SCAN", "program": "our DFT code", "energy_above_hull_meV_per_atom": 8, "magnetic_order": "ferromagnetic"}, "run_times": {"this_property": ["Our DFT code, r²SCAN single point with Bader charges (7 atoms, 800 k-points, spin-polarised): 70 s on 4 vCPUs (AMD EPYC)."]}}